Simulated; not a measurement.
{"formula": "SiO2", "space_group": "I-43m", "property": "surface energy and band edges", "of": {"face": "(1 1 1)", "terminations": ["half a plane of O, with O at 0.65 Å beneath it as cut", "half a plane of O, with Si2O at 1.47 Å beneath it as cut"]}, "method": {"name": "r²SCAN on a slab, with HSE06 for the band edges that are marked so", "program": "dft", "known_error": "In our tests on ten faces, ionisation energies were on average 0.4 eV off in HSE06 and 0.8 in r²SCAN, and up to 1.1 and 1.7 too low (MgO), and seven faces' affinities 0.3 and 0.4 eV off on average, and up to 0.9 and 1.2; the surface energy is untested."}, "notes": ["The cut parts groups that share a corner in the crystal, and leaves the bridging O on only one of them. Such a face may bond again in a way that wasn't found, and lie much lower.", "The band edges are the crystal's own, and leave out the face's states in the gap, which either side may hold.", "The cut leaves half of one plane on each side, and a face that ends in a whole plane can have very different values.", "The cut breaks 4.5 Si–O (1.61 Å) bonds per nm², for the two new faces together.", "The slab's two sides differ, so its energy and stress are their means, and any pair of numbers is in the order of the terminations.", "The slab is bare and stoichiometric. A learned potential (PET-OMat) chose its cut and starting positions, from which r²SCAN relaxed it, with its middle held. A reconstruction may have been missed.", "The remaining notes are on the crystal's structure and ground state.", "The gap in r²SCAN is typically 20 to 30% too narrow, by our tests."], "caution": "Some of these results are doubtful; see the notes after them.", "structure": {"cell": {"a": 8.774}, "sites": [["Si", "12d", 0.25, 0.5, 0], ["O", "24g", 0.1452, 0.1452, 0.4597]], "relaxed_in": "r²SCAN", "starting_structure": "a calculated one from the Materials Project", "slab": {"atoms": 126, "thickness_A": 17.7, "surface_cell": {"a": 12.41, "b": 12.41, "gamma": 60.0}}}, "values": {"mean_surface_energy_J_per_m2": 1.12, "ionisation_energy_eV": [9.39, 9.57], "electron_affinity_eV": [2.87, 3.05], "ionisation_energy_hse06_eV": [10.28, 10.46], "electron_affinity_hse06_eV": [2.79, 2.98], "filled_surface_states_above_valence_top_eV": 3.67, "empty_surface_states_below_conduction_bottom_eV": 1.52, "mean_tensile_surface_stress_averaged_over_directions_N_per_m": 0.2, "outer_atoms_move_out_from_slab_middle_A": [{"O": {"least": -0.66, "greatest": -0.09}}, {"O": {"least": -0.93, "greatest": -0.02}}]}, "measured": ["Measured on SiO2 (amorphous): electron affinity 0.9 eV (300 K, approximate).", "Measured on SiO2 (amorphous): electron affinity 0.9 eV (298 K).", "Measured on SiO2 (phase not stated): electron affinity 0.9 eV.", "Measured on SiO2 (amorphous): ionisation energy 9.4 eV.", "Measured on SiO2 (amorphous): mean surface energy 0.259 J/m² (296 K, heat of solution).", "Measured on SiO2 (amorphous): mean surface energy 0.27 J/m² (surface enthalpy).", "Measured on SiO2 (phase not stated): mean surface energy 0.3 J/m²."], "ground_state": {"method": "r²SCAN", "program": "dft", "energy_above_hull_meV_per_atom": 16, "magnetic_order": "none"}, "notes_on_the_results": {"notes": ["Relaxing forms new Si–O bonds of 1.62 Å in place of severed ones.", "It moves O atoms by up to 2.7 Å, so the values are of a face that has rearranged, and may no longer end as it was cut.", "The slab has a gap of at most 1.4 eV, because its faces have states of their own or charge passes between them. Moments or a larger reconstruction could widen the gap and lower the energy.", "The face's states suggest that broken Si–O bonds are left dangling, and a face that rebonds can have a far lower energy and other band edges.", "The gap is wider than any in our tests, so the band edges may be off by more than in those.", "The remaining notes are on the crystal's structure and ground state.", "The crystal lies 16 meV per atom above another structure of this formula, a measured one (COD 9005017) in space group P3_221."]}, "run_times": {"this_property": ["The learned potential PET-OMat, first guess at the structure, which DFT may not use (18 atoms): 11 s on 4 vCPUs (AMD EPYC).", "The learned potential PET-OMat, screening and relaxations of candidate slabs, 3 runs (at most 128 atoms): from 3.0 min (1 face) to 11 min (8 faces) on 16 vCPUs (AMD EPYC), summing to 20 min.", "r²SCAN single point, 12 runs: from 17 s (36 atoms, 9 k-points, cell with vacuum) to 12 min (126 atoms, 25 k-points, cell with vacuum) on 16 vCPUs (Intel Xeon), summing to 27 min.", "r²SCAN single point, 5 runs: from 16 s (18 atoms, 54 k-points) to 65 s (18 atoms, 126 k-points) on 4 vCPUs (Intel Xeon), summing to 2.6 min.", "r²SCAN relaxation in a fixed cell, 6 runs (cell with vacuum): from 42 s (36 atoms, 9 k-points, 7 steps) to 4.1 min (126 atoms, 4 k-points, 9 steps) on 16 vCPUs (Intel Xeon), summing to 11 min.", "r²SCAN single point with band energies, 3 runs (9 k-points, cell with vacuum): from 50 s (54 atoms, bands at 13 k-points) to 5.6 min (126 atoms, bands at 14 k-points) on 16 vCPUs (Intel Xeon), summing to 8.3 min.", "r²SCAN single point with band energies (18 atoms, 3×3×3 k-mesh, bands at 1 k-point): 12 s on 4 vCPUs (Intel Xeon).", "HSE06 single point with band energies (18 atoms, 3×3×3 k-mesh, bands at 1 k-point): 19 s on 16 vCPUs (Intel Xeon).", "HSE06 single point, 3 runs (4 k-points, cell with vacuum): from 33 s (36 atoms) to 5.1 min (90 atoms) on 16 vCPUs (Intel Xeon), summing to 7.0 min.", "Together these used 20 vCPU-hours.", "These runs were for 3 cuts of its faces together."]}}